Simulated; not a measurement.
{"formula": "SrCuAgGe2", "space_group": "I-4m2", "property": "Bader charges", "method": {"name": "r²SCAN, with Bader's analysis of the density", "program": "our DFT code", "known_error": "In our tests on over 100 crystals, our DFT code's and VASP's mean charges of an element differed by 0.01 e in the median, and by about 0.3 e at most, in perchlorates, where our DFT code's match a calculation with all the electrons."}, "notes": ["A Bader charge is not an oxidation state: in a salt it's usually smaller, and in an alloy it also counts how the atoms share the space.", "Our own script averages the atoms' charges, and gives any maximum of the density on a bond between two like atoms of a non-metal or metalloid to those atoms.", "Electrons between the atoms, as in an electride, count as an atom's unless the density has a maximum there."], "values": {"mean_charges_e": {"Sr": 1.39, "Cu": -0.09, "Ag": -0.32, "Ge": -0.49}, "mean_basin_volumes_Å3": {"Sr": 18.5, "Cu": 16.5, "Ag": 20.7, "Ge": 22.2}}, "structure": {"cell": {"a": 4.367, "c": 10.502}, "sites": [["Sr", "2a", 0, 0, 0], ["Cu", "2c", 0, 0.5, 0.25], ["Ag", "2d", 0, 0.5, 0.75], ["Ge", "4e", 0, 0, 0.3809]], "relaxed_in": "r²SCAN", "starting_structure": "a calculated one from the Open Quantum Materials Database"}, "ground_state": {"method": "r²SCAN", "program": "our DFT code", "energy_above_hull_meV_per_atom": 34, "magnetic_order": "none"}, "run_times": {"this_property": ["Our DFT code, r²SCAN single point with Bader charges (5 atoms, 864 k-points): 22 s on 4 vCPUs (AMD EPYC)."]}}